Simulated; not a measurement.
{"molecule": "TiF(NH3)", "what": "The cross section and rate for the ionisation of amminefluorotitanium by electrons, with its polarisability, in the gas", "formula": "H3FNTi", "ligands": {"NH3": "ammine"}, "about": "Each species is calculated as one molecule in vacuum, in its lowest form found. Molecules are chosen to fill series, and some have never been made.", "series": ["The ions of MF(NH3), in the gas", "The ions of TiFₙ(NH3), in the gas"], "method": {"structure": "The lowest form found of the neutral, a quartet, from starts that the learned potential OrbMol-v2 proposed. It was relaxed in ωB97X-D3(BJ), in PySCF.", "cross_section": "The binary-encounter-Bethe (BEB) model of Kim and Rudd (Phys. Rev. A 50, 3954), a formula with no fitted constant, on the binding and kinetic energies of Hartree–Fock orbitals from PySCF 2.15.1. Those are in def2-TZVP. The level with the largest share (96%) of the orbital that ωB97X-D3(BJ)'s ion lacks is moved to ωB97M-V's vertical ionisation energy, as is any that lies above that, and the others keep Hartree–Fock's energies, which are often too deep. The rates depend strongly on those levels, so they're rougher than the peak. It's the total over all the ions that a collision gives, but leaves out excitation followed by autoionisation. Orbitals of like energies are listed together. Atoms beyond Ne have that basis uncontracted, and SBKJC core potentials, after Huo and Kim (Chem. Phys. Lett. 319, 576). Ionisation from those cores is left out.", "on_G₀W₀'s_levels": "The same sum, on ωB97X-D3(BJ)'s orbitals in that basis, with their binding energies from PySCF's G₀W₀ (density-fitted, by analytic continuation), and with no level moved. Each estimates a band of the photoelectron spectrum, without spin–orbit coupling, though beyond about 20 eV a real band often breaks up into satellites. Levels that DFT puts deeper than 40 eV only keep DFT's energies, and are marked so. A level's make-up is Löwdin's, in the free atoms' orbitals. Each spin has levels of its own, which only roughly stand for the ion's multiplets.", "dipole_and_polarisability": "ωB97M-V without its VV10 term, in PySCF, with all electrons in x2c-TZVPPall and diffuse functions. The polarisability is the electronic part alone, from the dipole in small static fields."}, "checks_against_measurements": ["On 1 measured peak cross section of a transition metal's compound, BEB on Hartree–Fock's levels is off by 0.30 Å² (2.0%), but that is too few to judge. BEB on G₀W₀'s levels is off by 9.7%.", "The rates, and the cross sections away from the peak, aren't checked.", "On 23 measured first photoelectron bands of transition metals' compounds (mostly closed shells), G₀W₀ is off by a mean of 0.25 eV (2.6%) and at most 0.7 eV, which passes the limit of 5% that was set beforehand. Their deeper levels aren't checked.", "On 16 measured polarisabilities (of hydrides, halides, three metallocenes and OsO4), ωB97M-V is off by a mean of 0.31 Å³ (3.6%), which passes the limit of 6% that was set beforehand, as do its trends. It had no case like this one, so this counts as unchecked."], "doubts": ["Some of these results are doubtful; see the notes after them."], "vertical_ionisation_energy_eV": {"ωB97M-V": 5.71, "PBE0-D3(BJ)": 5.99, "r²SCAN-D4": 6.11, "B2GP-PLYP-D3(BJ)": 5.8, "CCSD(T)": 5.82}, "Hartree–Fock_orbitals_[binding_eV,kinetic_eV,electrons]": [[5.3, 16.6, 1, "moved to the ionisation energy"], [9.2, 99.0, 2], [14.2, 77.9, 5], [14.4, 70.8, 1], [15.4, 54.7, 2], [19.4, 35.9, 4], [33.4, 49.5, 2], [38.3, 106.4, 2], [44.2, 64.9, 2], [45.9, 64.4, 1], [49.3, 64.5, 3], [75.0, 36.6, 1], [78.8, 36.6, 1], [425.2, 601.9, 2], [711.5, 1013.4, 2]], "BEB_cross_section_Å²": {"8 eV": 0.858, "10 eV": 1.51, "12 eV": 2.1, "15 eV": 2.82, "20 eV": 4.15, "30 eV": 6.13, "50 eV": 7.7, "70 eV": 8.14, "100 eV": 8.05, "200 eV": 6.69, "500 eV": 4.13, "1000 eV": 2.56}, "its_peak": {"eV": 78, "Å²": 8.17}, "BEB_rate_coefficient_for_Maxwellian_electrons_m³_per_s": {"kT = 2 eV": {"value": 1.8e-15, "with_the_methods'_highest_and_lowest_ionisation_energies": [1.4e-15, 1.8e-15]}, "kT = 3 eV": {"value": 6.7e-15, "with_the_methods'_highest_and_lowest_ionisation_energies": [5.4e-15, 6.7e-15]}, "kT = 5 eV": {"value": 2.3e-14, "with_the_methods'_highest_and_lowest_ionisation_energies": [2e-14, 2.3e-14]}, "kT = 10 eV": {"value": 7.4e-14, "with_the_methods'_highest_and_lowest_ionisation_energies": [6.9e-14, 7.4e-14]}}, "on_G₀W₀'s_levels": {"G₀W₀_levels_[binding_eV,kinetic_eV,electrons,make-up]": [[5.7, 28.8, 1, "63% Ti 4s, 31% Ti 3d"], [5.9, 94.4, 2, "94% Ti 3d"], [12.2, 80.2, 4, "94% F 2p"], [12.5, 82.5, 2, "83% F 2p"], [14.0, 46.9, 2, "76% N 2p"], [18.6, 36.8, 4, "66% N 2p, 31% H 1s"], [29.7, 50.4, 2, "60% N 2s, 35% H 1s"], [32.9, 108.2, 2, "90% F 2s"], [39.2, 64.4, 2, "100% Ti 3p"], [40.6, 63.5, 1, "95% Ti 3p", "DFT's"], [42.0, 64.3, 3, "99% Ti 3p", "DFT's"], [65.0, 36.3, 1, "99% Ti 3s", "DFT's"], [67.0, 36.5, 1, "99% Ti 3s", "DFT's"], [393.9, 601.4, 2, "100% N 1s", "DFT's"], [670.4, 1012.9, 2, "100% F 1s", "DFT's"]], "BEB_cross_section_Å²": {"8 eV": 1.02, "10 eV": 1.82, "12 eV": 2.46, "15 eV": 3.57, "20 eV": 5.24, "30 eV": 7.56, "50 eV": 9.52, "70 eV": 10.1, "100 eV": 9.92, "200 eV": 8.2, "500 eV": 5.03, "1000 eV": 3.1}, "its_peak": {"eV": 78, "Å²": 10.1}, "BEB_rate_coefficient_for_Maxwellian_electrons_m³_per_s": {"kT = 2 eV": 2.2e-15, "kT = 3 eV": 8.1e-15, "kT = 5 eV": 2.8e-14, "kT = 10 eV": 9.2e-14}, "agreement": "Its first level, at 5.70 eV, is within 1% of ωB97M-V's vertical ionisation energy. Its peak is 23% above that on Hartree–Fock's levels, and its rate at kT = 3 eV is 21% above theirs."}, "in_ωB97M-V": {"dipole_moment_D": 7.51, "mean_polarisability_Å³": 16.2}, "atoms_in_ωB97X-D3(BJ)_Å": "Ti 0.000 0.000 0.000; F -0.075 -1.808 0.384; N 0.119 2.239 -0.467; H -0.803 2.636 -0.634; H 0.683 2.414 -1.296; H 0.539 2.753 0.304", "notes_on_the_results": {"doubts": ["The methods disagree on the spin of TiF(NH3): the doublet is lower in ωB97M-V, by up to 0.09 eV. The relaxed TiF(NH3) is taken as the quartet in every method."]}, "run_times": ["ωB97X-D3(BJ) relaxations of a neutral species, with its vibrations, and its single points in four functionals and with spin–orbit coupling, and its ions at that structure, its Hartree–Fock orbitals and its dipole in small fields, in PySCF (6 atoms): 765 s on 4 vCPUs (AMD EPYC).", "ωB97X-D3(BJ) single points of a neutral and its cation, with the neutral's Hartree–Fock orbitals and G0W0 levels, in PySCF (6 atoms): 44 s on 4 vCPUs (Intel Xeon)."]}